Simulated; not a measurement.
{"formula": "NaYCr2O8", "space_group": "I-4m2", "property": "relaxed structure and formation energy", "method": {"name": "r²SCAN", "program": "dft", "known_error": "On oxides and halides in our tests, it missed measured formation enthalpies by 0.07 eV per atom and volumes by 1% on average. Its competing phases and elements may have used any of our builds. Put on one zero, their energies agreed within 0.13 meV per atom in nine of ten, but about one magnetic run in fifty ended in another state."}, "notes": ["A learned potential took the relaxation's first steps, and DFT finished it. No distortion of lower symmetry was looked for, except any that an order of spins or orbitals brings, so the crystal may be unstable against one.", "The hull is built from a list of measured and predicted phases of these elements, in the same method. Most of those were relaxed by a learned potential and then loosely by DFT, which in a few left the potential's cell as it was.", "In our tests the cohesive energies of 22 transition metals missed by 0.4 eV per atom on average, and a compound carries its elements' errors in proportion.", "A label such as Cr1 counts that element's sites, in the structure's order.", "Our list of phases has no other structure of this formula, so none was compared.", "The gap in r²SCAN is typically 20 to 30% too narrow, by our tests."], "values": {"formation_energy_eV_per_atom": -2.398, "energy_above_hull_meV_per_atom": 0, "cohesive_energy_eV_per_atom": 5.31, "band_gap_eV": 2.44, "gap_is_direct": true, "least_direct_gap_eV": 2.44, "density_g_per_cm3": 3.61, "volume_Å3_per_atom": 13.16, "magnetic_order": "none", "dimensions_of_bonding": 3, "is_polar": false, "nearest_neighbours_Å": {"Cr–O": 1.64, "Y–O": 2.32, "Na–O": 2.36}, "neighbours": {"Na": "8 O (4 at 2.36 and 4 at 2.51 Å) [distorted NaO₈ triangular dodecahedron]", "Y": "8 O (4 at 2.32 and 4 at 2.42 Å) [YO₈ triangular dodecahedron]", "Cr1": "4 O at 1.64 Å [CrO₄ tetrahedron]", "Cr2": "4 O at 1.64 Å [CrO₄ tetrahedron, angles 102 to 113°]", "O1": "1 Cr at 1.64 Å, 1 Y at 2.32 Å and 1 Na at 2.51 Å", "O2": "1 Cr at 1.64 Å, 1 Na at 2.36 Å and 1 Y at 2.42 Å"}, "shortest_distances_of_other_pairs_Å": {"Na–Cr": 3.09, "Y–Cr": 3.09, "Na–Y": 3.89, "Cr–Cr": 3.89}, "lowest_mixture_of_other_formulas": [{"formula": "Y2Cr3O12", "space_group": "Pba2", "share_of_atoms": 0.708, "formation_energy_eV_per_atom": -2.49, "structure_is_by_analogy": true}, {"formula": "Na2CrO4", "space_group": "Cmcm", "share_of_atoms": 0.292, "formation_energy_eV_per_atom": -2.063, "structure_is_from": "the Materials Project"}], "energy_above_that_mixture_meV_per_atom": -32}, "structure": {"cell": {"a": 7.151, "c": 6.178}, "sites": [["Na", "2a", 0, 0, 0], ["Y", "2c", 0, 0.5, 0.25], ["Cr", "2b", 0, 0, 0.5], ["Cr", "2d", 0, 0.5, 0.75], ["O", "8i", 0.1859, 0, 0.655], ["O", "8i", 0.322, 0, 0.0827]], "relaxed_in": "r²SCAN", "before_relaxation": {"source": "a calculated one from the Alexandria database", "space_group": "I-4m2", "cell": {"a": 7.271, "c": 6.249}, "sites": [["Na", "2a", 0, 0, 0], ["Y", "2c", 0, 0.5, 0.25], ["Cr", "2b", 0, 0, 0.5], ["Cr", "2d", 0, 0.5, 0.75], ["O", "8i", 0.1863, 0, 0.6552], ["O", "8i", 0.3227, 0, 0.0812]]}}, "notes_on_the_results": {"notes": ["Through its 8 O, Na shares edges with 4 Y and 2 Cr, and corners with 4 Cr. Through its 8 O, Y shares edges with 4 Na and 2 Cr, and corners with 4 Cr. Through its 4 O, Cr1 shares edges with 2 Na, and corners with 4 Y. Through its 4 O, Cr2 shares edges with 2 Y, and corners with 4 Na.", "The formation energy is relative to bcc Na, hcp Y (ferromagnetic in r²SCAN, unlike the real metal; the moments lower that metal by about 40 meV per Y atom), antiferromagnetic bcc Cr and O₂ molecules.", "The relaxed crystal is itself among the listed phases, one from Alexandria.", "No moments survive from a start with parallel spins.", "The band gap is direct, at Γ."]}, "run_times": {"relaxation_and_ground_state": ["The learned potential PET-OMat, first guess at the structure, which DFT may not use (12 atoms): 16 s on 4 vCPUs (AMD EPYC).", "r²SCAN single point, 2 runs (12 atoms): 11 s (4×4×4 k-mesh, spin-polarised) and 12 s (256 k-points) on 4 vCPUs (AMD EPYC).", "r²SCAN relaxation (12 atoms, 4×4×4 k-mesh, 5 steps): 12 s on 4 vCPUs (AMD EPYC).", "r²SCAN single point with band energies, 2 runs (12 atoms, 4×4×4 k-mesh): 6 s (bands at 3 k-points) and 17 s (bands at 60 k-points) on 4 vCPUs.", "Together these used 4.9 vCPU-minutes."]}}